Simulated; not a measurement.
{"formula": "CaLaGa2", "space_group": "P4/mmm", "property": "relaxed structure and formation energy", "method": {"name": "r²SCAN", "program": "dft", "known_error": "On alloys and other crystals with few anions or none in our tests, it missed measured formation enthalpies by 0.05 eV per atom and volumes by 1.5% on average. Its competing phases and elements may have used any of our builds. Put on one zero, their energies agreed within 0.13 meV per atom in nine of ten, but about one magnetic run in fifty ended in another state."}, "notes": ["A learned potential took the relaxation's first steps, and DFT finished it. No distortion of lower symmetry was looked for, except any that an order of spins or orbitals brings, so the crystal may be unstable against one.", "The hull is built from a list of measured and predicted phases of these elements, in the same method. Most of those were relaxed by a learned potential and then loosely by DFT, which in a few left the potential's cell as it was.", "The states at the Fermi level are averaged over about 0.1 eV.", "The formation energy is relative to fcc Ca, double hcp La and α-Ga."], "structure": {"cell": {"a": 3.689, "c": 7.512}, "sites": [["Ca", "1a", 0, 0, 0], ["La", "1b", 0, 0, 0.5], ["Ga", "2h", 0.5, 0.5, 0.2358]], "relaxed_in": "r²SCAN", "before_relaxation": {"source": "a calculated one from the Alexandria database", "space_group": "P4/mmm", "cell": {"a": 3.699, "c": 7.55}, "sites": [["Ca", "1a", 0, 0, 0], ["La", "1b", 0, 0, 0.5], ["Ga", "2h", 0.5, 0.5, 0.2388]]}}, "values": {"formation_energy_eV_per_atom": -0.546, "energy_above_hull_meV_per_atom": 95, "cohesive_energy_eV_per_atom": 3.47, "band_gap_eV": 0.0, "states_at_fermi_level_per_eV_per_atom": 0.6, "unenhanced_sommerfeld_coefficient_mJ_per_K2_per_mol_of_atoms": 1.41, "density_g_per_cm3": 5.17, "volume_Å3_per_atom": 25.55, "magnetic_order": "none", "dimensions_of_bonding": 3, "is_polar": false, "nearest_neighbours_Å": {"Ca–Ga": 3.15, "La–Ga": 3.28}, "neighbours": {"Ca": "8 Ga at 3.15 Å, 4 Ca at 3.69 Å and 2 La at 3.76 Å", "La": "8 Ga at 3.28 Å, 4 La at 3.69 Å and 2 Ca at 3.76 Å", "Ga": "4 Ca at 3.15 Å and 4 La at 3.28 Å"}, "shortest_distances_of_other_pairs_Å": {"Ga–Ga": 3.54}, "lowest_mixture_of_other_formulas": [{"formula": "LaGa2", "space_group": "P6/mmm", "share_of_atoms": 0.538, "formation_energy_eV_per_atom": -0.819, "structure_is_from": "the Materials Project"}, {"formula": "Ca28Ga11", "space_group": "Imm2", "share_of_atoms": 0.25, "formation_energy_eV_per_atom": -0.362, "structure_is_from": "the Materials Project"}, {"formula": "CaLaGa", "space_group": "P6_3/mmc", "share_of_atoms": 0.211, "formation_energy_eV_per_atom": -0.516, "structure_is_from": "Alexandria"}], "energy_above_that_mixture_meV_per_atom": 95}, "notes_on_the_results": {"notes": ["Another structure of this formula, one from OQMD in space group Amm2, lies 73 meV per atom below the crystal. That structure has a formation energy of −0.619 eV per atom and 27.3 Å³ per atom, and is listed with 4 atoms in its primitive cell. On its own mesh of k-points, that structure's gap is zero in r²SCAN.", "No lower state came from starting with parallel or opposed spins."]}, "run_times": {"relaxation_and_ground_state": ["The learned potential PET-MAD, first guess at the structure, which DFT may not use (4 atoms): 11 s on 4 vCPUs (AMD EPYC).", "r²SCAN single point, 15 runs: from 5 s (4 atoms, 100 k-points, spin-polarised) to 22 s (8 atoms, 150 k-points, spin-polarised, light settings) on 4 vCPUs, summing to 2.1 min.", "r²SCAN relaxation (4 atoms, 384 k-points, 5 steps): 23 s on 4 vCPUs (Intel Xeon).", "r²SCAN relaxation (4 atoms, 1,944 k-points, 4 steps): 14 s on 16 vCPUs (Intel Xeon).", "r²SCAN single point with band energies (4 atoms, 432 k-points, bands at 205 k-points): 34 s on 4 vCPUs (Intel Xeon).", "Together these used 17 vCPU-minutes."]}}